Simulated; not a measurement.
{"formula": "In2TeSe4", "space_group": "I4/m", "property": "point defect", "of": {"defect": "Sm on In's site"}, "method": {"name": "HSE06 supercell at one k-point, with the atoms held where r²SCAN+rVV10 left them after a search in PBEsol, and corrected for its size, with the 4f electrons of Sm held in the core, as many as Sm³⁺ has", "program": "VASP 6.6.1, with our DFT code for the band gap and the permittivities, and pydefect 0.10.1 for the correction", "known_error": "This sort of defect wasn't checked systematically, but donors' levels deeper than 0.1 eV were 0.3 eV from measured ones on average, and anion vacancies' 0.5 eV; any level at which the 4f shell of Sm gains or loses an electron is missing, and so is any charge that needs one."}, "notes": ["Charges from +2 to 0 were calculated, in a supercell of 56 atoms whose images lie 12.8 Å apart. There, at one mean-value k-point, away from Γ, VASP relaxed eight defect structures with PBEsol, and then, with r²SCAN+rVV10, the best at each charge that the defect held. A relaxation stops, often at its first step in the second functional, once it is predicted to gain under 4 meV more in the first or 8 meV in the second, and that gain is counted. One that runs out of steps may have up to 50 meV left. The size correction (after Kumagai and Oba) uses a static permittivity of 10 to 23 by axis.", "VASP then ran HSE06 on one of the defect's structures and on the perfect cell, with the atoms held. Those are the states that were stable in r²SCAN or might become so, and the hybrid hasn't tested any other charge. The valence-band top is the perfect cell's highest level, moved by r²SCAN's step from its k-point to the true top, and the gap of 2.1 eV is HSE06's by our DFT code. These values leave out spin–orbit coupling, which hardly changes the ground state's gap.", "Only the nearest neighbours are listed, so longer bonds may be left out.", "The remaining notes are on the crystal's structure and ground state.", "The gap in r²SCAN+rVV10 is typically 20 to 30% too narrow, by our tests."], "caution": "Some of these results are doubtful; see the notes after them.", "values": {"host_band_gap_eV": 2.05, "stable_charges": [0], "further_charges_may_be_stable": true, "transition_levels": []}, "structure": {"cell": {"a": 7.566, "c": 6.965}, "sites": [["In", "4d", 0, 0.5, 0.25], ["Te", "2a", 0, 0, 0], ["Se", "8h", 0.1891, 0.3236, 0]], "relaxed_in": "r²SCAN+rVV10", "starting_structure": "a calculated one from the Alexandria database"}, "ground_state": {"method": "r²SCAN+rVV10", "program": "our DFT code", "energy_above_hull_meV_per_atom": 0, "magnetic_order": "none"}, "notes_on_the_results": {"notes": ["The defect is neutral at every Fermi level, with no level found in the gap. No positive state was found to be stable in the gap. No negative state was found to be stable in the gap.", "Counting from the valence-band top, the study from r²SCAN+rVV10's energies, in the same gap, has no level in the gap.", "At a charge of 0, it has 4 Se at 2.84 Å, where In had 4 Se at 2.62 Å.", "The 4f electrons of Sm are held in the core, so any band edge, level or trapping that they would bring is left out. No run was made at a negative charge, since the search stops where PBEsol shows no level of the defect's own for more electrons, so such a state isn't ruled out."]}, "run_times": {"this_property": ["Our DFT code, r²SCAN single point, 2 runs (7 atoms): 5 s (45 k-points) and 33 s (192 k-points) on 4 vCPUs (Intel Xeon Platinum 8488C).", "Our DFT code, r²SCAN single point with band energies, 5 runs (7 atoms): from 5 s (45 k-points, bands at 43 k-points) to 15 s (45 k-points, bands at 57 k-points) on 4 vCPUs, summing to 53 s.", "Our DFT code, HSE06 single point with band energies (7 atoms, 45 k-points, bands at 7 k-points): 72 s on 16 vCPUs (Intel Xeon).", "Our DFT code, r²SCAN DFPT Γ-point phonons, permittivity and Born charges with their ground state (7 atoms, 72 k-points, 6×6×6 k-mesh for the density and further k-points of its own for the field's response): 3.3 min on 4 vCPUs (Intel Xeon Platinum 8375C).", "pydefect, finite-size charge corrections, 4 runs: 2 to 3 s each on 4 vCPUs (AMD EPYC), summing to 11 s.", "Its runs, timed or not, include those on the perfect crystal, and the semilocal search for the defect's structures."]}}